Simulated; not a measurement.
{"title": "A matched pair for the selective deposition of Mo: MoCl₅, with no inhibitor, on TiN(100) and on Al₂O₃", "precursor": "MoCl₅ [molybdenum pentachloride]", "co-reactant": "H₂ [hydrogen]", "series": ["Selective deposition: each precursor, with no inhibitor, on two surfaces. The first is bare TiN(100), and the second is amorphous Al₂O₃ with 7.2 OH per nm²"], "method": "Plane-wave PAW DFT, on periodic slabs. Learned potentials quenched any glass and proposed the poses and paths, and r²SCAN+rVV10 refined the lowest, so it gives the structures, bond lengths and charges. The other functionals' energies are single points on those structures, with hybrids only where the slab has a gap. A lower pose or path may exist, and only a few sorts of first reaction were searched.", "known_errors": "Such calculations failed our test of whether they predict a measured selectivity. A kinetic rule, which we fixed beforehand, turned their energies into a call of growth on one surface, on the other, or with no selectivity. It was right for 22 of 50 published cases (44%), where always saying “no selectivity” is right for 25. Of the 25 selective cases it got 6 and had 3 backwards, and it called 9 of the other 25 selective. Where all the functionals agreed it was right for 19 of 38. On 24 further cases it got 11, as does that same guess. This tests the slabs, the energies and that rule together, and says nothing of any one energy's accuracy. The simpler comparisons of rates that are given here weren't tested themselves, and neither they nor the methods' agreement should be read as a forecast of whether or where a film grows. Each surface is one small, ideal patch, which is taken to stay as it is. A rate is that of the most reactive site that was found, however scarce, so a face with few such sites can seem as reactive as one with many. Steps, grain boundaries, dirt, later reactions, the precursor's decomposition in the gas and the growth of nuclei are left out, so a ratio of first steps' rates isn't a film's selectivity. This method's transition states missed our check against measurements: r²SCAN+rVV10 put 18 of 19, mostly of small molecules on silicon and metals, lower against the gas than experiments do, and was off by 0.38 eV on average (76% of their mean size, or 3.7 decades in a rate at 250 °C), and rev-vdW-DF2 by 0.30 eV (59%). A second check judged r²SCAN+rVV10's mean errors by pass marks that we fixed beforehand. Its measurements are mostly of small molecules, and its desorptions mostly of weakly bound ones, near 200 K. The 55 free-energy barriers to desorption from metals were 22% off, mostly too high, which passes, but is no better than guessing one value for all (rev-vdW-DF2 was 30% off, mostly too low, and misses). Without Au and Ag r²SCAN+rVV10's error is 32%, which would miss. The 31 on bare oxides and graphite were 18% off, which passes (rev-vdW-DF2 was 29% off, and misses). The 20 prefactors of desorption were 1.5 decades off, mostly too high, which only just passes, but is no better than guessing one value for all. The 16 free-energy barriers to a first reaction on metals were 26% off, mostly too low, which misses (rev-vdW-DF2 was 26% off, mostly too low, and misses). The 14 free-energy barriers to a layer's decomposition on metals were 51% off, mostly too high, which misses, and is no better than guessing one value for all (rev-vdW-DF2 was 50% off, and misses). The worst was four times too high, in a perfect layer that left its fragments no free site, and 3 more layers gave no value. The 10 chances that a precursor reacts at a collision were 4.2 decades off, too high in 8, which misses, and is no better than guessing one value for all (rev-vdW-DF2 was 4.0 decades off, too high in 8, and misses). About half of those references are our estimates from the dose that saturates a face, whereas the calculation is for its best site. The 12 chances that H₂ or CH₄ reacts at a collision with a metal were 1.6 decades off, too high in 12, which passes (rev-vdW-DF2 was 1.0 decades off, too high in 10, and passes). The 43 full layers' densities were 27% off, which misses. On metals the outcome was right for 42 of 43 molecules that react on heating, and 18 of 27 that leave whole, which misses. Another 5 of its slowest cases hadn't ended. No rate was checked for a precursor of Mo, Ru or Hf, on a native oxide, or for any precursor on a layer. The Al₂O₃ slab isn't in its lowest form. The values here count from the slab as it was prepared, unless they say otherwise.", "definitions": "Energies are electronic ones, in eV, with no zero-point term. A binding energy, a top and a reaction energy count from the surface and the molecule apart, and are negative where they lie lower. A reaction's top is its highest saddle, or what stands in for one, and its products may lie higher still. Its barrier is that top above the whole molecule's bound state, as it's given. No barrier was searched between that state and the gas or a path's start, so the desorption barrier is taken as the binding's size. A reaction's values are those of the site where its path was followed, and its product may lie lower at another. A table of the fastest reaction's rates takes each method's own fastest at each temperature. A star marks what is bound to the surface, and ·H a molecule or ligand that has taken up a hydrogen.", "rates": {"about": "Rates are by transition-state theory, from each named method's energies on r²SCAN+rVV10's structures, with a value for each temperature. The spread is the range of the methods' logarithms. rev-vdW-DF2 and optB88-vdW are close kin, so their agreement shows little. Gases are ideal, with their translation, rigid rotation, symmetry number and spin. Calculated vibrations are r²SCAN+rVV10's harmonic ones, of the whole molecule and of the surface's light atoms that it engages. A small imaginary one counts as real, and any under 50 cm⁻¹ is raised to that. Estimated vibrations come from a rule of ours, which turns a gas's rigid motions into soft vibrations and is fitted to calculated ones, so their prefactors are only typical ones. On 919 calculated states, most of them outside that fit, it misses the free energy's thermal part by 12% on average (about 13-fold in a rate at 280 °C), and by far more with bulky ligands, so it's shifted to match a like calculated state where there is one. Every site is taken to cover 0.2 nm², to match the calculated one, to ignore its neighbours and to trap each molecule that strikes it while it's empty. Desorption follows from that by detailed balance. “At once” marks a constant over kT/h, about 10¹³ s⁻¹, where this theory fails and no spread is given. A reaction's rate is how fast an unreacted site is converted for good, if that were its only reaction. A product can fall back until its by-product leaves, or until a further step uses it up, which is assumed to take a second. Only the time that a site spends unreacted is counted, so a rate can exceed that step's. An H atom that splits off an arriving molecule on a metal is assumed not to return. The rate includes the wait for a molecule, so it can't exceed the collisions, and methods that all reach that limit may still differ on the barrier. Tunnelling, other conformers and a weakly bound molecule's free gliding are left out, so the spread isn't the whole error. These are single steps on an ideal face, and not rates of growth.", "celsius": [250, 400, 550], "pressures_Pa": {"precursor": 10, "co-reactant": 100}}, "surfaces": {"TiN(100)": {"is": "bare TiN(100)", "work_function_eV": {"r²SCAN+rVV10": 2.79}}, "Al₂O₃": {"is": "amorphous Al₂O₃ with 7.2 OH per nm²", "note": "This is one patch of 1.1 nm² of one glass, whose sites differ from each other and from other patches'.", "its_form_here": "These are the values of another form of the surface, 0.15 eV below the prepared one in r²SCAN+rVV10, to which it relaxed once a molecule was taken off.", "slab's_band_edges_from_the_vacuum_eV": {"r²SCAN+rVV10": {"highest_filled": -6.02, "lowest_empty": -1.62}, "HSE06-D3(BJ)": {"highest_filled": -6.81, "lowest_empty": -1.44}}}}, "precursor_on_the_clean_surfaces": {"TiN(100)": {"cell": "1.16 nm², 104 atoms before the gas, 3×3 k-points and 510 eV", "whole_molecule": {"held_by": "4 bonds between its Cl and the face's Ti and 1 bond between its Mo and the face's N", "shortest_distances_Å": {"its Cl to the face's Ti": 2.42, "its Mo to the face's N": 2.23}, "its_most_stretched_bond": "Mo–Cl, by 10%", "bader_charge_of_the_bound_molecule_e": -1.43, "binding_energy_eV": {"r²SCAN+rVV10": -6.57, "rev-vdW-DF2": -5.69, "optB88-vdW": -5.89, "spread": "0.88 eV (13%)"}, "vibrations": "calculated", "desorption": {"log10_prefactor_per_second_at_400_C": 18.9, "log10_rate_constant_per_second": {"r²SCAN+rVV10": [-43.1, -29.3, -20.5], "rev-vdW-DF2": [-34.6, -22.7, -15.1], "optB88-vdW": [-36.6, -24.2, -16.4], "spread": [8.5, 6.6, 5.4]}}}, "fastest_reaction_by_r²SCAN+rVV10_at_400_C": {"equation": "MoCl₅ → MoCl₄* + Cl*", "doubts": ["Some of these results are doubtful; see the notes after them."], "sort": "scission of its Mo–Cl bond", "lengths_at_its_top_Å": {"Mo–Cl, parting": 3.46}, "bader_charge_of_the_gas's_atoms_at_its_end_e": -1.78, "top_eV": {"r²SCAN+rVV10": -5.63, "rev-vdW-DF2": -4.83, "optB88-vdW": -5.07, "spread": "0.80 eV (14%)"}, "reaction_energy_eV": {"r²SCAN+rVV10": -6.79, "rev-vdW-DF2": -5.97, "optB88-vdW": -6.19, "spread": "0.82 eV (12%)"}, "vibrations": "calculated", "log10_prefactor_per_second_at_400_C": 12.8, "notes_on_the_results": {"doubts": ["By r²SCAN+rVV10 at 400 °C its product mostly falls back, so its rate rests on the assumed further step, and would be higher if that is quicker."]}}}}, "co_reactant_on_the_clean_surface": {"TiN(100)": {"cell": "1.16 nm², 104 atoms before the gas, 3×3 k-points and 510 eV", "whole_molecule": {"held_by": "no bond or hydrogen bond, going by distances", "shortest_distances_Å": {"its H to the face's Ti": 2.24}, "bader_charge_of_the_bound_molecule_e": -0.02, "binding_energy_eV": {"r²SCAN+rVV10": -0.18, "rev-vdW-DF2": -0.12, "optB88-vdW": -0.13, "spread": "0.06 eV (33%)"}, "vibrations": "calculated", "desorption": {"log10_rate_constant_per_second": {"r²SCAN+rVV10": ["at once", "at once", "at once"], "rev-vdW-DF2": ["at once", "at once", "at once"], "optB88-vdW": ["at once", "at once", "at once"]}}}, "fastest_reaction_by_r²SCAN+rVV10_at_400_C": {"equation": "H₂ → H* + H*, on the face's metal atoms", "doubts": ["Some of these results are doubtful; see the notes after them."], "sort": "scission of its H–H bond on the face's metal atoms", "lengths_at_its_top_Å": {"H–H, parting": 1.4}, "bader_charge_of_the_gas's_atoms_at_its_end_e": -1.01, "barrier_eV": {"r²SCAN+rVV10": 1.18, "rev-vdW-DF2": 1.27, "optB88-vdW": 1.26, "spread": "0.09 eV (8%)"}, "top_eV": {"r²SCAN+rVV10": 1.01, "rev-vdW-DF2": 1.16, "optB88-vdW": 1.13, "spread": "0.15 eV (15%)"}, "reaction_energy_eV": {"r²SCAN+rVV10": 0.34, "rev-vdW-DF2": 0.64, "optB88-vdW": 0.52, "spread": "0.30 eV (88%)"}, "vibrations": "calculated", "log10_prefactor_per_second_at_400_C": 12.2, "notes_on_the_results": {"doubts": ["By r²SCAN+rVV10 at 400 °C its H could return within a second, so its rate holds only if that H is carried off."]}}, "log10_rate_of_the_fastest_reaction_per_site_per_second": {"r²SCAN+rVV10": [-5.1, -3.0, -1.7], "rev-vdW-DF2": [-6.6, -4.2, -2.6], "optB88-vdW": [-6.3, -4.0, -2.5], "spread": [1.5, 1.2, 0.9]}, "other_reactions": [{"equation": "H₂ → H* + H*, with one H going to the face's N", "r²SCAN+rVV10": {"top_eV": 0.68, "reaction_energy_eV": 0.59}, "notes_on_the_results": {"doubts": ["At 400 °C its product mostly falls back."]}}]}}, "co_reactant_on_what_the_precursor_leaves_at_250_C": {"Al₂O₃": {"cell": "1.11 nm², 115 atoms before the gas, 1×1 k-points and 540 eV", "whole_molecule": {"held_by": "no bond or hydrogen bond, going by distances", "shortest_distances_Å": {"its H to the face's Al": 2.57}, "bader_charge_of_the_bound_molecule_e": 0.0, "binding_energy_eV": {"r²SCAN+rVV10": -0.11, "rev-vdW-DF2": -0.09, "optB88-vdW": -0.12, "HSE06-D3(BJ)": -0.13, "ωB97M-V": -0.13, "spread": "0.04 eV (36%)"}, "vibrations": "calculated", "desorption": {"log10_rate_constant_per_second": {"r²SCAN+rVV10": ["at once", "at once", 13.2], "rev-vdW-DF2": ["at once", "at once", "at once"], "optB88-vdW": ["at once", "at once", 13.1], "HSE06-D3(BJ)": ["at once", 13.1, 13.1], "ωB97M-V": [13.0, 13.1, 13.1]}}}, "fastest_reaction_by_r²SCAN+rVV10_at_400_C": {"equation": "MoCl₄* + H₂ → MoHCl₃* + HCl", "sort": "transfer of its hydrogen to the fragment's Cl", "lengths_at_its_top_Å": {"H–H, parting": 1.0, "H–Cl, forming": 1.53, "Mo–H, forming": 1.82}, "barrier_eV": {"r²SCAN+rVV10": 1.14, "rev-vdW-DF2": 1.13, "optB88-vdW": 1.18, "HSE06-D3(BJ)": 1.18, "ωB97M-V": 1.34, "spread": "0.21 eV (18%)"}, "top_eV": {"r²SCAN+rVV10": 1.02, "rev-vdW-DF2": 1.04, "optB88-vdW": 1.06, "HSE06-D3(BJ)": 1.05, "ωB97M-V": 1.21, "spread": "0.19 eV (19%)"}, "reaction_energy_with_the_by_product_in_the_gas_eV": {"r²SCAN+rVV10": 1.06, "rev-vdW-DF2": 1.04, "optB88-vdW": 1.11, "HSE06-D3(BJ)": 0.95, "ωB97M-V": 0.85, "spread": "0.26 eV (25%)"}, "desorption_barrier_of_the_by_product_eV": {"r²SCAN+rVV10": 0.33, "rev-vdW-DF2": 0.3, "optB88-vdW": 0.37, "HSE06-D3(BJ)": 0.35, "ωB97M-V": 0.26, "spread": "0.11 eV (33%)"}, "vibrations": "calculated", "log10_prefactor_per_second_at_400_C": 10.6}, "log10_rate_of_the_fastest_reaction_per_site_per_second": {"r²SCAN+rVV10": [-6.6, -4.4, -3.0], "rev-vdW-DF2": [-6.8, -4.5, -3.1], "optB88-vdW": [-7.0, -4.7, -3.2], "HSE06-D3(BJ)": [-7.0, -4.6, -3.2], "ωB97M-V": [-8.4, -5.8, -4.1], "spread": [1.8, 1.4, 1.1]}}}, "comparison": {"about": "These are calculated steps on ideal slabs, and no forecast of whether or where a film grows, even where the methods agree. A rule that we built on such steps called 22 of 50 published cases of selective deposition rightly (44%), where always saying “no selectivity” gets 25. What follows comes from the same states as the rates above. The precursor's uptake is how often an empty site gains it for at least a second. Where the bound molecule stays that long, every collision is assumed to count, less any that a calculated saddle before that state turns back. Otherwise it's the collisions times the chance of its likeliest reaction that leaves its central atom there. It has a range where a product can fall back or carry that atom off, or where the whole molecule, if it ignored its neighbours, would fill most sites but leaves within a second, as the further step that uses that state up takes a second or no time. Where r²SCAN+rVV10 has a by-product leave within that second, its calculated exit is the further step, and gives no range.", "log10_of_the_precursor's_uptake_on_TiN(100)_over_that_on_Al₂O₃": {"r²SCAN+rVV10": [0.0, 0.0, 0.0], "rev-vdW-DF2": [0.0, 0.0, 0.0], "optB88-vdW": [0.0, 0.0, 0.0], "spread": [0.0, 0.0, 0.0]}, "at_400_C": "By r²SCAN+rVV10, on TiN(100) the precursor binds by 6.6 eV and stays, and is assumed to be taken up at every collision, which is an upper limit, as any barrier on its way in is left out. On Al₂O₃ the precursor is taken up by reacting (O–H* + MoCl₅ → O–MoCl₄* + HCl), at about 10^4 s⁻¹. On Al₂O₃ part of that reaction's way has no calculated top, so the rate may be too high. Its calculated uptake is within tenfold on the two by all 3 methods. It's over 1 s⁻¹ on both by all 3 methods."}, "run_times": {"about": "Measured hours of all the calculations that this pair draws on, most of which other records share. A card is a GPU.", "programs": ["dft", "dft", "PET-MAD-S 1.6.0", "simple-dftd3 1.7"], "r²SCAN+rVV10": {"core_hours": 370.03}, "rev-vdW-DF2": {"core_hours": 26.37}, "optB88-vdW": {"core_hours": 23.26}, "HSE06-D3(BJ)": {"core_hours": 11.48, "card_hours": 0.08}, "ωB97M-V": {"core_hours": 35.82, "card_hours": 0.02}, "searches, and other runs": {"core_hours": 114.15, "card_hours": 0.09}}}